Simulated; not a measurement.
{"material": "amorphous Ge₆₇Ta₁₆Ti₁₀Al₇ oxide", "family": "optical oxide films and glasses", "design": {"base": "Ge", "second": "Al", "second_percent": 7, "third": "Ti", "third_percent": 10, "fourth": "Ta", "fourth_percent": 16}, "nominal_atomic_percent": {"Al": 2.3, "Ge": 22.0, "O": 67.16, "Ta": 5.25, "Ti": 3.28}, "method": "One cell of this glass, which learned potentials quenched from the melt and DFT then relaxed. One cell's values scatter about the glass's. Springs kept the hot anions from pairing. So fast a quench leaves more disorder than a real glass has, and the composition may really crystallise or unmix. VASP then calculated the cells in r²SCAN+rVV10 at one k-point, without spin. A cell counts as relaxed if no force is over 0.15 eV/Å. A learned potential proposes how the ions follow a strain or a field, and directions in which it slides are pinned. That can leave one cell's modulus a fifth too high. The moduli are Voigt's averages, an upper bound. Neighbours are counted within 1.32 times the cation's usual distance to its three nearest anions, and their means are over the cations. The mean bond length averages each kind of bond's median. The formation energy is from the elements' crystals and molecules, whose runs had their own cutoff and k-meshes, with no correction. The electrons' responses are plain r²SCAN's. The spectrum is of independent electrons on a finer mesh, with the empty bands raised by HSE06's shift. Tauc's line is fitted where α is 30,000 to 200,000 per cm, and no gap is given where it ends well below the cells' lowest transitions. The index is at 633 nm, from ε∞ in a finite field, with that spectrum's dispersion.", "check_against_measurements": {"summary": "Against measurements on dense films and bulk glasses of oxides and oxynitrides, this method's mean error, and its root-mean-square error in a change, were: density 1% low and 5% (45 cases); Young's modulus 18% low and 21% (29 cases); index 1% high and 3% (34 cases); dielectric constant κ 3% low and 37% (76 cases); Tauc gap 13% low and 23% (31 cases, and 1 with no value). Over amorphous materials of all sorts, they were 1% high and 2% for 50 bond lengths, and 1% high and 13% for 53 coordination numbers. No formation energy or thermal conductivity was compared.", "properties": {"density": {"bar": "met", "least_change_taken_as_resolved": "12%"}, "Young's modulus": {"bar": "missed, with an error in a change of 21% (23% among films), against a bar of 11% and 64% for predicting no change", "least_change_taken_as_resolved": "26%"}, "refractive index": {"bar": "missed, with an error in a change of 4.1% among films, against a bar of 3.5% and 19% for predicting no change", "least_change_taken_as_resolved": "7%"}, "dielectric constant κ": {"bar": "missed, with an error in a change of 37% (45% among films), against a bar of 15% and 90% for predicting no change", "least_change_taken_as_resolved": "57%"}, "Tauc gap": {"bar": "missed, with an error in a change of 23%, against a bar of 9% and 39% for predicting no change", "least_change_taken_as_resolved": "26%"}, "mean bond length": {"bar": "missed, with an error in a change of 2.7% among films, against a bar of 2% and 22% for predicting no change", "least_change_taken_as_resolved": "4%"}, "mean coordination number": {"bar": "missed, with an error in a change of 13% (15% among films), against a bar of 10% and 69% for predicting no change", "least_change_taken_as_resolved": "17%"}}}, "atoms_in_the_cell": {"Al": 2, "Ge": 22, "O": 65, "Ta": 4, "Ti": 4}, "density_g_per_cm3": 4.343, "youngs_modulus_gpa": 67.16, "mean_coordination": 4.5, "mean_bond_length_angstrom": 1.807, "formation_energy_ev_per_atom": -2.16, "static_dielectric_constant": 8.213, "refractive_index": 1.795, "tauc_gap_ev": 4.79, "bulk_modulus_gpa": 44.063, "shear_modulus_gpa": 26.951, "electronic_dielectric_constant": 3.13, "hse06_gap_between_levels_at_gamma_ev": 4.35, "failures": [], "structure_from_the_learned_potential": {"cubic_cell_side_angstrom": 11.16, "positions_angstrom": {"Al": [[6.35, 7.798, 10.234], [2.75, 4.681, 1.723]], "Ge": [[4.206, 11.019, 0.686], [8.745, 9.632, 9.492], [10.087, 2.657, 5.419], [11.128, 7.965, 10.683], [9.575, 5.521, 10.39], [1.282, 1.465, 7.008], [6.468, 1.819, 7.149], [5.098, 3.342, 3.612], [3.221, 5.333, 4.962], [2.942, 3.78, 7.952], [1.645, 1.797, 0.925], [3.309, 9.046, 9.56], [5.013, 5.649, 8.636], [5.002, 0.785, 5.316], [1.759, 6.388, 8.81], [10.244, 2.574, 10.77], [2.098, 9.791, 6.538], [1.416, 7.622, 2.26], [6.082, 5.648, 5.649], [9.987, 1.172, 2.286], [8.95, 3.535, 8.141], [9.007, 5.588, 4.486]], "O": [[6.913, 7.991, 0.693], [4.707, 1.739, 6.818], [7.417, 3.276, 7.34], [2.438, 8.649, 5.278], [9.255, 2.024, 0.972], [5.853, 6.019, 10.128], [1.793, 4.639, 8.96], [4.578, 10.295, 5.075], [8.651, 8.215, 2.735], [2.928, 9.851, 8.041], [6.75, 0.958, 5.614], [4.659, 10.242, 2.169], [3.545, 6.545, 8.319], [1.669, 6.034, 1.661], [4.553, 3.941, 8.602], [10.348, 3.276, 7.127], [1.941, 7.904, 9.825], [2.98, 8.183, 2.708], [10.527, 2.138, 3.66], [2.93, 4.182, 6.231], [0.611, 8.58, 1.02], [1.746, 6.119, 4.552], [6.618, 2.969, 10.782], [5.674, 0.321, 11.077], [7.763, 8.237, 9.32], [8.961, 5.156, 8.777], [4.939, 8.585, 9.641], [8.029, 5.25, 0.228], [2.423, 10.98, 3.386], [4.186, 4.623, 0.698], [0.798, 2.299, 5.495], [1.684, 3.319, 1.7], [0.254, 8.121, 3.589], [6.701, 0.928, 8.611], [2.29, 2.183, 8.174], [6.462, 5.762, 2.066], [10.222, 6.476, 5.417], [7.488, 6.345, 4.953], [0.058, 6.477, 9.682], [9.314, 1.131, 5.859], [10.621, 4.244, 10.971], [0.595, 0.798, 2.022], [9.174, 9.355, 5.171], [4.405, 1.789, 3.989], [9.213, 5.686, 2.797], [8.967, 3.908, 4.947], [5.838, 3.984, 5.068], [3.305, 1.355, 0.891], [2.208, 0.318, 5.946], [11.127, 10.802, 4.522], [8.326, 10.96, 10.531], [6.01, 3.2, 2.172], [9.216, 10.843, 2.578], [3.028, 10.16, 10.868], [0.101, 0.381, 7.595], [1.196, 6.764, 7.181], [8.824, 10.241, 7.826], [0.353, 9.196, 6.548], [6.19, 5.898, 7.367], [0.609, 1.724, 10.658], [3.616, 4.438, 3.418], [10.455, 9.285, 9.795], [4.561, 6.421, 5.169], [9.095, 2.33, 9.459], [9.632, 7.045, 0.222]], "Ta": [[0.688, 7.396, 5.518], [8.002, 6.772, 1.599], [6.062, 4.451, 0.654], [9.935, 10.608, 6.429]], "Ti": [[7.062, 1.159, 10.339], [9.778, 9.321, 3.48], [1.085, 0.847, 4.055], [3.61, 9.685, 3.558]]}}, "structure_relaxed_by_dft": {"cubic_cell_side_angstrom": 11.131, "positions_angstrom": {"Al": [[6.32, 7.793, 10.277], [2.712, 4.668, 1.7]], "Ge": [[4.202, 11.011, 0.669], [8.723, 9.631, 9.491], [10.095, 2.654, 5.403], [11.121, 7.972, 10.668], [9.556, 5.532, 10.333], [1.319, 1.44, 7.008], [6.461, 1.841, 7.066], [5.035, 3.305, 3.591], [3.184, 5.31, 4.946], [2.956, 3.758, 7.954], [1.638, 1.782, 0.903], [3.279, 9.031, 9.565], [4.999, 5.662, 8.624], [4.949, 0.761, 5.293], [1.733, 6.36, 8.806], [10.214, 2.572, 10.724], [2.142, 9.729, 6.507], [1.421, 7.601, 2.27], [6.046, 5.622, 5.63], [9.973, 1.19, 2.293], [8.921, 3.547, 8.096], [8.976, 5.561, 4.475]], "O": [[6.874, 7.97, 0.77], [4.685, 1.711, 6.808], [7.383, 3.318, 7.284], [2.465, 8.555, 5.274], [9.247, 2.066, 0.988], [5.829, 6.017, 10.131], [1.799, 4.609, 8.974], [4.561, 10.224, 5.077], [8.691, 8.184, 2.719], [2.931, 9.824, 8.034], [6.711, 0.997, 5.507], [4.688, 10.236, 2.149], [3.522, 6.555, 8.332], [1.624, 6.019, 1.632], [4.571, 3.94, 8.599], [10.343, 3.284, 7.109], [1.903, 7.891, 9.83], [3.019, 8.105, 2.695], [10.542, 2.16, 3.654], [2.917, 4.157, 6.227], [0.605, 8.587, 1.052], [1.695, 6.073, 4.537], [6.614, 2.959, 10.73], [5.634, 0.313, 10.947], [7.728, 8.237, 9.362], [8.918, 5.175, 8.724], [4.911, 8.581, 9.69], [8.01, 5.236, 0.207], [2.418, 10.867, 3.369], [4.149, 4.624, 0.682], [0.837, 2.277, 5.494], [1.642, 3.31, 1.672], [0.279, 8.126, 3.601], [6.753, 0.932, 8.514], [2.322, 2.151, 8.189], [6.465, 5.699, 2.065], [10.161, 6.469, 5.414], [7.445, 6.321, 4.907], [0.033, 6.475, 9.65], [9.285, 1.135, 5.857], [10.603, 4.243, 10.9], [0.604, 0.779, 2.017], [9.162, 9.32, 5.157], [4.285, 1.776, 3.994], [9.212, 5.643, 2.783], [8.935, 3.886, 4.946], [5.79, 3.952, 5.047], [3.315, 1.38, 0.915], [2.242, 0.297, 5.93], [11.119, 10.795, 4.522], [8.328, 10.985, 10.515], [5.939, 3.149, 2.141], [9.181, 10.841, 2.593], [2.978, 10.159, 10.863], [0.109, 0.378, 7.582], [1.174, 6.726, 7.179], [8.798, 10.194, 7.81], [0.374, 9.18, 6.523], [6.162, 5.92, 7.343], [0.599, 1.688, 10.604], [3.561, 4.414, 3.395], [10.436, 9.294, 9.786], [4.529, 6.4, 5.137], [9.053, 2.333, 9.416], [9.608, 7.043, 0.234]], "Ta": [[0.669, 7.375, 5.517], [8.017, 6.739, 1.597], [6.03, 4.44, 0.642], [9.917, 10.581, 6.42]], "Ti": [[7.04, 1.176, 10.256], [9.776, 9.317, 3.475], [1.14, 0.836, 4.043], [3.658, 9.615, 3.521]]}}, "run_times": ["melt and quench on the learned potential PET-MAD-S 1.6 (with VASP's single points, to correct its pressure), 6 runs (97 to 101 atoms): 5,868 to 7,641 s each on 4 vCPUs (Intel Xeon).", "r²SCAN+rVV10 relaxation in VASP, 6 runs (97 to 101 atoms): 1,033 to 4,757 s each on 16 vCPUs (AMD EPYC, Intel Xeon).", "r²SCAN response to a field in VASP, 4 runs (97 to 101 atoms): 1,451 to 3,905 s each on 16 vCPUs (AMD EPYC, Intel Xeon).", "r²SCAN response to a field in VASP (again, by damped steps, as the Born charges had missed their sum rule) (100 atoms): 2,806 s on 16 vCPUs (Intel Xeon).", "r²SCAN+rVV10 force constants in VASP, 4 runs (97 to 101 atoms): 945 to 2,093 s each on 16 vCPUs (AMD EPYC, Intel Xeon).", "r²SCAN+rVV10 elastic constants in VASP, 6 runs (97 to 101 atoms): 1,925 to 3,118 s each on 16 vCPUs (AMD EPYC, Intel Xeon).", "HSE06 levels in VASP, 4 runs (97 to 101 atoms): 328 to 445 s each on 16 vCPUs (AMD EPYC, Intel Xeon).", "r²SCAN optical spectrum in VASP, 4 runs (97 to 101 atoms): 662 to 2,069 s each on 16 vCPUs (AMD EPYC, Intel Xeon)."]}